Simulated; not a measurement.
{"formula": "Al3O3N", "space_group": "Pnma", "property": "elastic stiffness", "method": {"name": "r²SCAN, from the stresses under strains of about 1% with the atoms relaxed, at 0 K", "program": "dft", "known_error": "In our tests of r²SCAN on semiconductors and insulators without moments, the bulk modulus was typically 6% from the measured one (167 crystals), and the shear modulus 4%, mostly too high (57)."}, "notes": ["The constants are the independent ones, in Voigt's notation, with x along a and y in the plane of a and b.", "The first three moduli are a polycrystal's, as Hill's means of Reuss's and Voigt's bounds, and they give the sound speeds and the Debye temperature. The hydrostatic bulk modulus is a single crystal's, in the limit of zero pressure. The minimum conductivity is Cahill's estimate of what vibrations alone would carry in the same solid fully disordered, at high temperature, and isn't the crystal's.", "An elastically stable crystal can still have unstable vibrations.", "The remaining notes are on the crystal's structure and ground state.", "The gap in r²SCAN is typically 20 to 30% too narrow, by our tests."], "values": {"bulk_modulus_GPa": 235, "shear_modulus_GPa": 149, "young_modulus_GPa": 369, "poisson_ratio": 0.24, "elastically_stable": true, "elastic_constants_GPa": {"C11": 487, "C12": 63.6, "C13": 167, "C22": 463, "C23": 174, "C33": 354, "C44": 198, "C55": 203, "C66": 95.0}, "density_g_per_cm3": 3.74, "hydrostatic_bulk_modulus_GPa": 235, "bulk_modulus_bounds_GPa": [235, 235], "shear_modulus_bounds_GPa": [139, 159], "universal_anisotropy_index": 0.74, "bulk_over_shear_modulus": 1.58, "young_moduli_along_x_y_z_GPa": [407, 376, 245], "linear_compressibilities_along_x_y_z_per_TPa": [1.36, 1.41, 1.49], "longitudinal_sound_speed_km_per_s": 10.8, "transverse_sound_speed_km_per_s": 6.31, "mean_sound_speed_km_per_s": 7.0, "debye_temperature_K": 999, "minimum_lattice_thermal_conductivity_W_per_m_K": 3.0}, "measured": ["Measured on Al3O3N (spinel, Fd-3m): Young's modulus 330 GPa (298 K).", "Measured on Al3NO3 (cubic, Fd-3m): density 3.78 g/cm³ (calculated from lattice parameter)."], "structure": {"cell": {"a": 5.66, "b": 5.613, "c": 7.995}, "sites": [["Al", "4a", 0, 0, 0], ["Al", "4c", 0.007, 0.25, 0.3822], ["Al", "4c", 0.2499, 0.25, 0.7429], ["O", "4c", 0.2405, 0.25, 0.9876], ["O", "8d", 0.0017, 0.0134, 0.7539], ["N", "4c", 0.2729, 0.25, 0.5083]], "relaxed_in": "r²SCAN", "starting_structure": "a calculated one from the Alexandria database"}, "ground_state": {"method": "r²SCAN", "program": "dft", "energy_above_hull_meV_per_atom": 54, "magnetic_order": "none"}, "run_times": {"this_property": ["r²SCAN relaxation in a fixed cell for the elastic constants, 6 runs (28 atoms, 72 k-points): from 10 s (4 steps) to 15 s (5 steps) on 16 vCPUs (AMD EPYC), summing to 77 s."]}}